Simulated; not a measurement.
{"formula": "Cu2GeS3", "space_group": "Cc", "property": "the gap in a hybrid made for molecules, with unscreened exchange at long range", "method": {"name": "a long-range corrected hybrid, starting from the crystal as relaxed in r²SCAN", "program": "dft", "settings": {"hybrid": "LC-wPBE"}, "run_in": "LC-ωPBE", "as_run": ["The DFT code calculated the crystal as relaxed in r²SCAN, with no atom moved, in LC-ωPBE, which has no exact exchange at short range and 100% at long range, on PBE."], "in_general": "CAM-B3LYP (Yanai et al., 2004) and LC-ωPBE (Vydrov and Scuseria, 2006) lack a crystal's screening. Spin–orbit coupling and zero-point motion are left out. Allowing for those, in our tests CAM-B3LYP's gaps were 1 to 3 eV too wide in semiconductors and main-group oxides, and LC-ωPBE's 4 to 5, reaching 5 and 7 with partly filled d shells. CAM-B3LYP was within about 1 eV in alkali halides and alkaline-earth fluorides. The DFT code gives the levels and the moments. Our own scripts find the band edges, taking levels between the k-mesh's points from a like hybrid of shorter range."}, "notes": ["The DFT code calculated the crystal as relaxed in r²SCAN, with no atom moved, in LC-ωPBE, which has no exact exchange at short range and 100% at long range, on PBE."], "values": {"band_gap_by_LC-ωPBE_in_eV": 5.86}, "structure": {"cell": {"a": 6.423, "b": 11.211, "c": 6.443, "beta": 109.05}, "sites": [["Cu", "4a", 0, 0.0848, 0], ["Cu", "4a", 0.0043, 0.2521, 0.4993], ["Ge", "4a", 0.02, 0.4126, 0.0186], ["S", "4a", 0.3796, 0.0824, 0.1328], ["S", "4a", 0.3807, 0.2471, 0.6259], ["S", "4a", 0.384, 0.4155, 0.1243]], "relaxed_in": "r²SCAN", "starting_structure": "a calculated one from the Materials Project"}, "notes_on_the_results": {"notes": ["Band gap (LC-ωPBE): 5.86 eV, direct, at Γ. r²SCAN's own gap is 0.43 eV, and direct."]}, "run_times": {"this_calculation": ["LC-ωPBE single point (12 atoms, 80 k-points): 2.2 min on 16 vCPUs (Intel Xeon).", "The DFT code, double-range-separated hybrid single point with band energies (12 atoms, 80 k-points, bands at 5 k-points): 3.3 min on 16 vCPUs (Intel Xeon).", "Together these used 87 vCPU-minutes."]}}